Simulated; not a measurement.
{"formula": "La3Co2Ga3", "space_group": "C2/m", "property": "surface energy and work function", "of": {"face": "(2 0 -1)", "termination": "half a plane of La, with LaGa at 1.12 Å beneath it as cut"}, "method": {"name": "r²SCAN on a slab", "program": "dft", "known_error": "In our r²SCAN tests, work functions were 0.2 eV too low on average and up to 0.7 (37 faces of 16 crystals), and five elements' mean surface energies within 21% of measurement; compounds' are untested."}, "notes": ["The slab has no spin, so any moment that Co would take up at the face is left out.", "The surface stress is rough: in our test on one face of a metal, it went from 0.8 to 1.9 N/m with the mesh and the thickness.", "The cut leaves half of one plane on each side, and a face that ends in a whole plane can have very different values.", "The slab is bare and stoichiometric. A learned potential (PET-OMat) chose its cut and starting positions, from which r²SCAN relaxed it. A reconstruction may have been missed, and no other thickness was tried.", "The remaining notes are on the crystal's structure and ground state.", "r²SCAN puts the magnetic metals Cr, Fe and Co too low in energy beside many of their compounds, so one that has been made can seem unstable, most of all where that element is among its competing phases."], "structure": {"cell": {"a": 16.261, "b": 4.374, "c": 4.996, "beta": 100.14}, "sites": [["La", "2a", 0, 0, 0], ["La", "4i", 0.1623, 0, 0.5678], ["Co", "4i", 0.2098, 0, 0.0677], ["Ga", "2d", 0, 0.5, 0.5], ["Ga", "4i", 0.3521, 0, 0.9514]], "relaxed_in": "r²SCAN", "starting_structure": "a calculated one from the Open Quantum Materials Database", "slab": {"atoms": 48, "thickness_A": 13.7, "surface_cell": {"a": 8.75, "b": 9.03, "gamma": 76.0}}}, "values": {"surface_energy_J_per_m2": 0.95, "work_function_eV": 2.49, "tensile_surface_stress_averaged_over_directions_N_per_m": 0.6, "outer_atoms_move_out_from_slab_middle_A": {"La": -0.36}}, "ground_state": {"method": "r²SCAN", "program": "dft", "energy_above_hull_meV_per_atom": 60, "magnetic_order": "none"}, "notes_on_the_results": {"notes": ["The cut breaks 20.9 La–Ga (3.23 to 3.37 Å), 10.4 La–La (3.52 to 3.75 Å) and 7.8 La–Co (2.74 to 3.37 Å) bonds per nm², for the two new faces together.", "Another cut of this face gives 0.98 J/m², as the mean of its two sides."]}, "run_times": {"this_property": ["The learned potential PET-OMat, first guess at the structure, which DFT may not use (8 atoms): 12 s on 4 vCPUs (AMD EPYC).", "The learned potential PET-OMat, screening and relaxations of candidate slabs, 3 runs (at most 112 atoms): from 49 s (1 face) to 4.3 min (15 faces) on 16 vCPUs (AMD EPYC), summing to 6.1 min.", "r²SCAN relaxation in a fixed cell (16 atoms, 72 k-points, cell with vacuum, 6 steps): 2.1 min on 4 vCPUs (AMD EPYC 9R45).", "r²SCAN relaxation in a fixed cell, 4 runs (cell with vacuum): from 70 s (24 atoms, 45 k-points, 7 steps) to 2.1 min (48 atoms, 20 k-points, 6 steps) on 16 vCPUs (AMD EPYC), summing to 6.0 min.", "r²SCAN single point, 2 runs: 1.7 min (8 atoms, 1,287 k-points) and 3.7 min (16 atoms, 143 k-points, cell with vacuum) on 4 vCPUs.", "r²SCAN single point, 8 runs: from 28 s (8 atoms, 1,274 k-points) to 2.6 min (48 atoms, 49 k-points, cell with vacuum) on 16 vCPUs, summing to 9.4 min.", "Together these used 6.3 vCPU-hours.", "These runs were for 5 cuts of its faces together."]}}